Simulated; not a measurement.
{"formula": "Ba2Sn3O8", "space_group": "C2/m", "property": "point defect", "of": {"defect": "interstitial O"}, "method": {"name": "r²SCAN supercell at one k-point, searched from several starting structures in PBEsol, relaxed in VASP, given its energies by single points in our DFT code, corrected for its size, and set against HSE06's band edges", "program": "VASP 6.6.1 for the supercells' structures, with our DFT code for their energies, our DFT code for the band edges and the permittivity, and pydefect 0.10.1 for the correction", "known_error": "This sort of defect wasn't checked systematically, but donors' levels deeper than 0.1 eV were 0.4 eV from measured ones on average, and anion vacancies' 0.6 eV; formation energies were 0.5 eV off for Schottky and Frenkel pairs, nearly all in halides, and a like calculation of neutral oxygen vacancies was 0.8 eV off. All those tests but the oxygen vacancies' had VASP's energies for the supercells, and not our DFT code's. The cells weren't relaxed again in our DFT code, which would usually change the energies only slightly. A capture's relaxation and emission peak are more sensitive to that."}, "notes": ["Charges from +2 to −2 were calculated, in a supercell of 65 atoms whose images lie 10.2 Å apart. There, at one mean-value k-point, away from Γ, VASP relaxed 17 defect structures with PBEsol, and then, with r²SCAN, the best at each charge that the defect held. A relaxation stops, often at its first step in the second functional, once it is predicted to gain under 4 meV more in the first or 8 meV in the second, and that gain is counted. One that runs out of steps may have up to 50 meV left. The size correction (after Kumagai and Oba) uses a static permittivity of 9.3 to 10.4 by axis.", "O₂ is taken as no richer than at 1000 K and 1 bar, and all else is at 0 K.", "The remaining notes are on the crystal's structure and ground state.", "The gap in r²SCAN is typically 20 to 30% too narrow, by our tests."], "values": {"host_band_gap_eV": 3.87, "stable_charges": [1, 0, -2], "transition_levels": [{"charges": "+1/0", "above_valence_band_eV": 1.14, "below_conduction_band_eV": 2.72}, {"charges": "0/-2", "above_valence_band_eV": 3.28, "below_conduction_band_eV": 0.59}], "formation_energy_with_fermi_level_at_valence_band_top_eV": {"+2": 1.2, "+1": 0.77, "0": 1.91, "-1": 5.62, "-2": 8.47}, "formation_energy_with_fermi_level_in_mid_gap_eV": 1.91, "growth_for_these_energies": {"favours_the_defect": "most", "chemical_potentials_from_elements_at_0_K_eV": {"O": -1.1}, "in_equilibrium_with": ["the phases into which the crystal would decompose, in its place", "O₂ gas at 1000 K and 1 bar"]}, "opposite_growth": {"chemical_potentials_from_elements_at_0_K_eV": {"O": -2.8}, "in_equilibrium_with": ["the phases into which the crystal would decompose, in its place", "elemental Sn", "solid SnO₂ from the Materials Project"], "adds_to_formation_energy_eV": 1.7}, "unpaired_electrons": {"+1": 1, "0": 0, "-2": 0}, "capture_of_a_carrier": {"charge_before": 1, "captures": "electron", "zero_phonon_line_eV": 2.72, "relaxation_energy_eV": 1.19, "mean_phonon_energy_meV": 59, "huang_rhys_factor": 20.0, "classical_barrier_to_nonradiative_capture_eV": 0.49, "emission_peak_if_radiative_eV": 1.53, "emission_width_at_300_K_eV": 0.69}}, "structure": {"cell": {"a": 12.628, "b": 6.49, "c": 5.475, "beta": 110.01}, "sites": [["Ba", "4i", 0.2822, 0, 0.832], ["Sn", "2a", 0, 0, 0], ["Sn", "4h", 0, 0.2594, 0.5], ["O", "4i", 0.0914, 0, 0.4031], ["O", "4i", 0.3966, 0, 0.5215], ["O", "8j", 0.0929, 0.2169, 0.8853]], "relaxed_in": "r²SCAN", "starting_structure": "a calculated one, made by putting other elements into a structure from the Materials Project or the Crystallography Open Database and relaxing it with the learned potential PET-OMat"}, "ground_state": {"method": "r²SCAN", "program": "our DFT code", "energy_above_hull_meV_per_atom": 46, "magnetic_order": "none"}, "notes_on_the_results": {"notes": ["Aligned by the mean electrostatic potential, HSE06's valence-band top lies 0.79 eV below r²SCAN's, and its conduction-band bottom 0.24 eV above r²SCAN's, whose gap is 2.83 eV with the supercell's settings. These values leave out spin–orbit coupling, which hardly changes the ground state's gap. Unless it is said below, a deep level stays put while those edges move, so its depth changes by that edge's shift.", "The formation energies and levels are from single points in our DFT code with r²SCAN, at the same k-point, on the structures that VASP relaxed: the perfect cell's and the defect's at charges of +2, +1, 0, −1 and −2. The elements' energies are our DFT code's too, as the chemical potentials are. The structures, the spins, the orbitals that decide which states count and the relaxation that follows a capture are VASP's. So are r²SCAN's own gap and band edges above.", "The level (0/−2) takes more than one electron at once (negative U), and there the charge −1 lies 0.43 eV higher.", "At a charge of −2, it has 2 Sn at 2.09 Å, 1 O at 2.45 Å and 2 Ba at 2.56 to 2.70 Å, and one O atom has moved 0.8 Å away from it. At a charge of 0, it has 1 O at 1.49 Å. At a charge of +1, with one unpaired electron and 80% of the atoms' spin on two O, it has 1 O at 1.40 Å.", "At a charge of +2 it or the atoms near it can rearrange, but the best such structure that was found misses being stable by 0.43 eV where it comes nearest: it has 2 O at 1.49 Å.", "These energies put the crystal 46 meV per atom above its competing phases of other formulas, so it is taken as level with them, which narrows the chemical potentials' range or fixes them. From its element at 0 K, whatever else that would form, it costs 1.10 eV less.", "At a charge of +1 the defect can capture an electron from the conduction-band bottom, which frees 2.72 eV. The atoms then move, by 4.0 amu^½ Å in mass-weighted distance, and give 1.19 eV to phonons, so the emission peaks at 1.53 eV. Of that relaxation, 0.36 eV is the correction for the cell's size, mostly for the ions' polarisation beyond it. The motion and its forces are only those within the cell. By the forces that set off that motion, the phonons' mean energy is 59 meV, and so the Huang–Rhys factor is 20. That makes the band 0.63 eV wide at half its height in the cold, and 0.69 eV at 300 K. The two states' parabolas cross 0.49 eV up, which is the classical barrier to capture without light. Any error in HSE06's gap passes into these energies. Stiff modes rule the phonons' mean energy, so the Huang–Rhys factor is a lower bound. In our tests in GaN, this method's emission peaks were 0.15 to 0.9 eV too low.", "Each charge's spin was chosen at a k-point that splits degenerate levels, and in PBEsol unless another came close there, so a higher one may be the true one. Only its likeliest places were calculated, so a lower one may have been missed. Only the nearest neighbours are listed, so longer bonds may be left out. HSE06 often makes so wide a gap too narrow, by a few tenths of an eV or, in the widest, by over 2 eV, so levels may lie further from one edge or both than is given, and one just inside the true gap may be missed. The edges' error also passes into the formation energies of charged states, and of those with a shallow or localised carrier."]}, "run_times": {"this_property": ["Our DFT code, r²SCAN single point, 7 runs: from 6 s (13 atoms, 48 k-points) to 80 s (66 atoms, 1 k-point, spin-polarised, charged cell) on 4 vCPUs, summing to 4.5 min.", "Our DFT code, HSE06 single point with band energies (13 atoms, 48 k-points, bands at 3 k-points): 82 s on 16 vCPUs (AMD EPYC).", "Our DFT code, r²SCAN single point with band energies (13 atoms, 100 k-points, bands at 4 k-points): 16 s on 4 vCPUs (AMD EPYC).", "Our DFT code, r²SCAN DFPT Γ-point phonons, permittivity and Born charges with their ground state (13 atoms, 48 k-points, further k-points of its own for the field's response): 29 s on 16 vCPUs (AMD EPYC).", "pydefect, finite-size charge corrections, 17 runs: 2 to 3 s each on 4 vCPUs (AMD EPYC), summing to 38 s.", "Its runs, timed or not, include those on the perfect crystal, and any on an element, but not those behind its hull of competing phases."]}}